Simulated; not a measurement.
{"material": "amorphous Y₀.₉B₀.₁O₁.₅ on GaN", "family": "amorphous insulators on GaN and silicon carbide", "design": {"channel": "GaN", "host": "Y", "guest": "B", "share": 0.1, "nitrogen": 0}, "what": "band alignment of amorphous Y₀.₉B₀.₁O₁.₅ on GaN(0001)", "method": "The line-up is the mean of 10 stacks in r²SCAN, and the insulator's edges are the median of 6 vibrating cells in dielectric-dependent PBE0. All were quenched with the learned potential PET-MAD. The channel's edges are HSE06's, with spin–orbit coupling. The code is our DFT code, but for the channel's lattice and spin–orbit shift and the permittivity, which are VASP's. The interfaces are abrupt, with no interlayer. A stack has a gap if r²SCAN gives it over 0.3 eV at its one k-point. The others are averaged in, and the barriers are unsound if they are the majority. The optical permittivity is from r²SCAN in VASP.", "check_against_measurements": {"summary": "Barriers for holes were compared with 18 photoemission values from three groups, mostly of simple oxides on GaN. A change of insulator within one group's values was 0.63 eV off, against 1.03 eV for predicting no change, but among the metal oxides alone it was hardly better than predicting no change. Barriers for electrons failed the same check (1.6 eV off, no better than no change), and oxynitrides, the interface's own dipole and the other properties are unchecked.", "properties": {"barrier for holes": {"bar": "missed, with an error in a change of 0.63 eV, where 0.5 was allowed and predicting no change gives 1.03", "least_change_taken_as_resolved": "0.65 eV"}}, "failed": {"barrier for electrons": "an error in a change of 1.63 eV, against a bar of 0.50 and 1.60 for predicting no change"}}, "known_limit": "Against 12 measured cases on GaN and SiC, ten of this method's conduction edges were within about 0.8 eV, as often high as low. MgO's was about 3 eV too low, and that of an oxide of Al and Ti 1.5 eV too high. So a change in the barrier for electrons between insulators was no better than predicting none.", "caveats": ["By our own rule, a cell is partly crystallised if its cations' strongest Bragg peak is over half a perfect crystal's. Glassy ones have 0.15 to 0.4 of it, and some lie between.", "The hybrid's gaps of these glasses can miss those of real films by about 2 eV either way. Silica's is 9.9 eV against a measured 8.9 (Afanas'ev and Stesmans, 2000), and MgO's barriers on GaN are 2.3 eV for holes and 0.1 for electrons, against a measured 1.2 and 2.8 (Supardan and colleagues, 2019)."], "percent_of_stacks_with_a_gap": 100.0, "channel_gap_ev": 3.154, "values": {"electron_barrier_ev": 1.495, "hole_barrier_ev": 1.298, "insulator_gap_ev": 5.947, "density_g_cm3": 4.816, "optical_permittivity": 3.675}, "standard_errors_of_sampling": {"electron_barrier_ev": 0.19, "hole_barrier_ev": 0.176, "insulator_gap_ev": 0.066, "density_g_cm3": 0.052, "optical_permittivity": 0.04}, "partly_crystallised_but_counted_with_the_rest": {"stacks": "0 of 10", "cells_of_the_glass": "0 of 6"}, "definitions": "The barrier for holes is the channel's valence edge less the insulator's, and that for electrons is the insulator's conduction edge less the channel's. By our own rule, the glass's valence edge passes over one filled level for every 20 anions, which in oxides usually puts it 0.2 to 0.7 eV under the highest, and with nitrogen can put it further. Its conduction edge passes over up to as many empty levels that are spread over fewer than ten atoms.", "run_times": ["r²SCAN and HSE06 on the channel's crystal in our DFT code (4 atoms): 11 s on 16 vCPUs (Intel Xeon).", "melt, quench and vibrations of the glass with PET-MAD, 6 runs (100 atoms): 1,810 to 1,949 s each on 4 vCPUs (AMD EPYC).", "r²SCAN relaxation of the glass in our DFT code, 6 runs (100 atoms): 137 to 576 s each on 16 vCPUs (Intel Xeon).", "levels of the glass in our DFT code, once with HSE06 and twice with dielectric-dependent PBE0, 6 runs (100 atoms): 255 to 721 s each on 16 vCPUs (Intel Xeon).", "melt and quench of the insulator on the channel with PET-MAD, 10 runs (282 atoms): 1,181 to 2,729 s each on 16 vCPUs (AMD EPYC).", "r²SCAN relaxation of the stack in our DFT code, 10 runs (372 atoms): 343 to 1,846 s each on 16 vCPUs (Intel Xeon)."]}